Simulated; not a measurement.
{"formula": "C16H8F8I4S2", "space_group": "P-1", "property": "spin–orbit splittings at the band edges", "method": {"name": "r²SCAN with spin–orbit coupling", "program": "dft", "known_error": "In our tests on 11 semiconductors with no atom heavier than tellurium, r²SCAN's split-off energies were typically 5% under the measured ones (in Carrier and Wei, arXiv:cond-mat/0403409), while its gaps are usually too narrow, and its spin splittings have had only one test against measurement (Sakano et al., arXiv:1205.3005)."}, "notes": ["The bands, and so the gap, were made self-consistent with spin–orbit coupling, with no atom moved.", "The crystal has an inversion, which with time reversal keeps every level twofold, so no band's spins are split.", "Coordinates of k are in the reciprocal axes of the conventional cell.", "The remaining notes are on the crystal's structure and ground state.", "In a crystal of molecules, the gap in r²SCAN+rVV10 was typically 35 to 45% narrower than by G₀W₀ in our tests."], "values": {"r²SCAN_gap_without_the_coupling_eV": 3.33, "r²SCAN_gap_with_the_coupling_eV": 3.31, "valence_top_at": "zone-boundary point k = (0.5, 0.5, 0)", "conduction_bottom_at": "Γ", "valence_spin_splitting_meV": 0, "valence_spin_splitting_coefficient_α_eV_Å": 0, "conduction_spin_splitting_meV": 0, "conduction_spin_splitting_coefficient_α_eV_Å": 0}, "structure": {"cell": {"a": 6.364, "b": 8.273, "c": 11.491, "alpha": 65.5, "beta": 91.24, "gamma": 81.39}, "sites": [["C", "2i", 0.0656, 0.2724, 0.0396], ["C", "2i", 0.0874, 0.6763, 0.2008], ["C", "2i", 0.0942, 0.3916, 0.8114], ["C", "2i", 0.1161, 0.7956, 0.9723], ["C", "2i", 0.1699, 0.3644, 0.9334], ["C", "2i", 0.1904, 0.7693, 0.0944], ["C", "2i", 0.2633, 1.0095, 0.4503], ["C", "2i", 0.3348, 0.1834, 0.4348], ["H", "2i", 0.1398, 0.0364, 0.3739], ["H", "2i", 0.1992, 0.2783, 0.439], ["H", "2i", 0.1987, 0.9463, 0.5427], ["H", "2i", 0.4009, 0.2466, 0.3428], ["S", "2i", 0.4719, 0.8445, 0.4371], ["I", "2i", 0.2499, 0.5293, 0.6509], ["I", "2i", 0.2781, 0.9316, 0.8131], ["F", "2i", 0.1433, 0.2529, 0.1549], ["F", "2i", 0.1643, 0.6567, 0.3159], ["F", "2i", 0.3424, 0.4286, 0.9507], ["F", "2i", 0.3607, 0.8363, 0.1117]], "relaxed_in": "r²SCAN+rVV10", "starting_structure": "a measured one from the Crystallography Open Database"}, "ground_state": {"method": "r²SCAN+rVV10", "program": "dft", "energy_above_hull_meV_per_atom": 344, "magnetic_order": "none"}, "notes_on_the_results": {"notes": ["Without the coupling, neither edge is a threefold level that lies clear of the other bands, so no split-off energy is given.", "The remaining notes are on the crystal's structure and ground state.", "Its volume ends 5% smaller than in the measured structure from which it began. The calculation leaves out thermal and zero-point expansion."]}, "run_times": {"this_property": ["r²SCAN single point, 2 runs (38 atoms): 6 s (18 k-points) and 11 s (72 k-points) on 16 vCPUs (AMD EPYC).", "r²SCAN single point with band energies, 2 runs (38 atoms, 18 k-points): 10 s (bands at 44 k-points) and 23 s (bands at 110 k-points) on 16 vCPUs (AMD EPYC).", "r²SCAN+SOC single point with band energies (38 atoms, 18 k-points, with a search for the band edges over many further k-points): 50 s on 16 vCPUs (Intel Xeon).", "Together these used 27 vCPU-minutes."]}}